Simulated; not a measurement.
{"series": "infrared bands: dissociative adsorption, as the site's atoms change (reaction: Ge₂H₆(g) → Ge₂H₅* + H*; crystal: Si; face: (001)-2×1; cover of the other sites: none; site: neighbouring atoms of two dimers in one row)", "what_changes": "the site's atoms", "about": "These values are gathered from the members' own records, and the series may have further members that aren't given here. A pair of members is compared in the methods that have both. The methods disagree on it if two put it in opposite orders, each by more than any stated margin, and it's otherwise too close to tell if one is within that margin. Signs are counted likewise. A percentage is null where the mean size is within the margin. Agreement between methods doesn't show that they're right.", "quantities": [{"quantity": "the harmonic wavenumber of the mean M–H stretch of MH₂, after the step, in cm⁻¹", "methods_and_checks": ["Plane-wave PAW DFT on slabs in VASP 6.6.1, with each method's force constants at its own minimum, for the atoms around the named group alone. In the quantity's name, M stands for an added group's central atom, A for one of the face's own atoms other than C, N, O or a chalcogen, and Hal for a halogen. A mean is over r²SCAN+rVV10's modes of that motion, by our code's assignment, whatever their phase or intensity, so neither it nor a highest mode need be where a member's band peaks. The other methods' modes are matched to those. Anharmonicity, which these values lack, lowers a stretch of H by about 4%, or more if it's hydrogen-bonded. Against 31 measured bands of groups on semiconductors, r²SCAN+rVV10's wavenumbers (with anharmonicity for stretches of H, and otherwise harmonic) are a median 0.6% off, or 12 cm⁻¹, with 12 too high. 30 are within 6%, and the worst is 7% off. Of 23 differences of 20 cm⁻¹ or more between like bands, 23 have the right sign, and their median error is 30%. That passed our marks, which were a median of 2.5%, nine in ten within 6%, four signs in five, and differences to 50%."], "members": [{"member": "at neighbouring atoms of two dimers in one row (bare Si and bare Ge)", "note": "Here it mixes the Ge–H stretch of GeH₂ on Ge (51%) and the Ge–H stretch of GeH₂ on two Ge (49%). Its own record lists a doubt.", "r²SCAN+rVV10": 2145.0, "rev-vdW-DF2": 2059.0, "PBEsol": 2083.0}, {"member": "at neighbouring atoms of two dimers in one row (bare Si and bare Si)", "note": "Here it mixes the Ge–H stretch of GeH₂ on Ge (51%) and the Ge–H stretch of GeH₂ on Ge and Si (49%).", "r²SCAN+rVV10": 2144.0, "rev-vdW-DF2": 2060.0, "PBEsol": 2083.0}], "agreement": {"margin": 10.0, "all methods": {"on_each_member's_sign": {"agree": 2, "disagree": 0}, "on_each_pair's_order": {"agree": 0, "disagree": 0, "too_close_to_tell": 1}}, "rev-vdW-DF2 against r²SCAN+rVV10": {"on_each_member's_sign": {"agree": 2, "disagree": 0}, "on_each_pair's_order": {"agree": 0, "disagree": 0, "too_close_to_tell": 1}, "mean_difference": -85.0, "mean_absolute_difference_as_percent_of_the_mean_size": 4.0, "mean_absolute_difference_in_changes_between_members_as_percent_of_their_mean_size": null}, "PBEsol against r²SCAN+rVV10": {"on_each_member's_sign": {"agree": 2, "disagree": 0}, "on_each_pair's_order": {"agree": 0, "disagree": 0, "too_close_to_tell": 1}, "mean_difference": -61.5, "mean_absolute_difference_as_percent_of_the_mean_size": 2.9, "mean_absolute_difference_in_changes_between_members_as_percent_of_their_mean_size": null}}}, {"quantity": "the harmonic wavenumber of the mean A–H stretch of AH, after the step, in cm⁻¹", "methods_and_checks": ["Plane-wave PAW DFT on slabs in VASP 6.6.1, with each method's force constants at its own minimum, for the atoms around the named group alone. In the quantity's name, M stands for an added group's central atom, A for one of the face's own atoms other than C, N, O or a chalcogen, and Hal for a halogen. A mean is over r²SCAN+rVV10's modes of that motion, by our code's assignment, whatever their phase or intensity, so neither it nor a highest mode need be where a member's band peaks. The other methods' modes are matched to those. Anharmonicity, which these values lack, lowers a stretch of H by about 4%, or more if it's hydrogen-bonded. Against 31 measured bands of groups on semiconductors, r²SCAN+rVV10's wavenumbers (with anharmonicity for stretches of H, and otherwise harmonic) are a median 0.6% off, or 12 cm⁻¹, with 12 too high. 30 are within 6%, and the worst is 7% off. Of 23 differences of 20 cm⁻¹ or more between like bands, 23 have the right sign, and their median error is 30%. That passed our marks, which were a median of 2.5%, nine in ten within 6%, four signs in five, and differences to 50%."], "members": [{"member": "at neighbouring atoms of two dimers in one row (bare Si and bare Ge)", "note": "Here it's the mean Si–H stretch of SiH on three Si. Its own record lists a doubt.", "r²SCAN+rVV10": 2137.0, "rev-vdW-DF2": 2055.0, "PBEsol": 2069.0}, {"member": "at neighbouring atoms of two dimers in one row (bare Si and bare Si)", "note": "Here it's the mean Si–H stretch of SiH on three Si.", "r²SCAN+rVV10": 2137.0, "rev-vdW-DF2": 2056.0, "PBEsol": 2070.0}], "agreement": {"margin": 10.0, "all methods": {"on_each_member's_sign": {"agree": 2, "disagree": 0}, "on_each_pair's_order": {"agree": 0, "disagree": 0, "too_close_to_tell": 1}}, "rev-vdW-DF2 against r²SCAN+rVV10": {"on_each_member's_sign": {"agree": 2, "disagree": 0}, "on_each_pair's_order": {"agree": 0, "disagree": 0, "too_close_to_tell": 1}, "mean_difference": -81.5, "mean_absolute_difference_as_percent_of_the_mean_size": 3.8, "mean_absolute_difference_in_changes_between_members_as_percent_of_their_mean_size": null}, "PBEsol against r²SCAN+rVV10": {"on_each_member's_sign": {"agree": 2, "disagree": 0}, "on_each_pair's_order": {"agree": 0, "disagree": 0, "too_close_to_tell": 1}, "mean_difference": -67.5, "mean_absolute_difference_as_percent_of_the_mean_size": 3.2, "mean_absolute_difference_in_changes_between_members_as_percent_of_their_mean_size": null}}}, {"quantity": "the harmonic wavenumber of the mean scissor of MH₂, after the step, in cm⁻¹", "methods_and_checks": ["Plane-wave PAW DFT on slabs in VASP 6.6.1, with each method's force constants at its own minimum, for the atoms around the named group alone. In the quantity's name, M stands for an added group's central atom, A for one of the face's own atoms other than C, N, O or a chalcogen, and Hal for a halogen. A mean is over r²SCAN+rVV10's modes of that motion, by our code's assignment, whatever their phase or intensity, so neither it nor a highest mode need be where a member's band peaks. The other methods' modes are matched to those. Anharmonicity, which these values lack, lowers a stretch of H by about 4%, or more if it's hydrogen-bonded. Against 31 measured bands of groups on semiconductors, r²SCAN+rVV10's wavenumbers (with anharmonicity for stretches of H, and otherwise harmonic) are a median 0.6% off, or 12 cm⁻¹, with 12 too high. 30 are within 6%, and the worst is 7% off. Of 23 differences of 20 cm⁻¹ or more between like bands, 23 have the right sign, and their median error is 30%. That passed our marks, which were a median of 2.5%, nine in ten within 6%, four signs in five, and differences to 50%."], "members": [{"member": "at neighbouring atoms of two dimers in one row (bare Si and bare Ge)", "note": "Here it mixes the scissor of GeH₂ on two Ge (50%) and the scissor of GeH₂ on Ge (50%). Its own record lists a doubt.", "r²SCAN+rVV10": 835.0, "rev-vdW-DF2": 806.0, "PBEsol": 799.0}, {"member": "at neighbouring atoms of two dimers in one row (bare Si and bare Si)", "note": "Here it mixes the scissor of GeH₂ on Ge and Si (50%) and the scissor of GeH₂ on Ge (50%).", "r²SCAN+rVV10": 835.0, "rev-vdW-DF2": 807.0, "PBEsol": 799.0}], "agreement": {"margin": 10.0, "all methods": {"on_each_member's_sign": {"agree": 2, "disagree": 0}, "on_each_pair's_order": {"agree": 0, "disagree": 0, "too_close_to_tell": 1}}, "rev-vdW-DF2 against r²SCAN+rVV10": {"on_each_member's_sign": {"agree": 2, "disagree": 0}, "on_each_pair's_order": {"agree": 0, "disagree": 0, "too_close_to_tell": 1}, "mean_difference": -28.5, "mean_absolute_difference_as_percent_of_the_mean_size": 3.4, "mean_absolute_difference_in_changes_between_members_as_percent_of_their_mean_size": null}, "PBEsol against r²SCAN+rVV10": {"on_each_member's_sign": {"agree": 2, "disagree": 0}, "on_each_pair's_order": {"agree": 0, "disagree": 0, "too_close_to_tell": 1}, "mean_difference": -36.0, "mean_absolute_difference_as_percent_of_the_mean_size": 4.3, "mean_absolute_difference_in_changes_between_members_as_percent_of_their_mean_size": null}}}]}